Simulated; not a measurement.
{"formula": "SrOsCl6", "space_group": "R-3m", "property": "altermagnetism and spin splitting", "method": {"name": "r²SCAN+rVV10", "program": "dft", "known_error": "Its classing of a given order agreed with a second analysis for all 137 antiferromagnets in our tests, so it is as sure as the calculated order and structure."}, "notes": ["In the calculated order, spins are opposed in all of the Os–Os pairs at 5.97 Å and in none at 7.51 Å. The real crystal's pattern can be another.", "The values leave out spin–orbit coupling.", "The remaining notes are on the crystal's structure and ground state.", "Without a U, the gap in r²SCAN+rVV10 of a compound with moments on an open d shell can be several times too narrow.", "With spin–orbit coupling a gap in r²SCAN+rVV10 is usually too narrow, so it needn't be nearer the real one than the gap without.", "The magnetic orders were compared without spin–orbit coupling, which is strong on Os, and can change which is lowest.", "r²SCAN+rVV10 can choose the wrong magnetic order, or give one to a crystal that really has none."], "caution": "The crystal's structure or ground state is in some doubt; see the notes after the results.", "structure": {"cell": {"a": 9.27, "c": 7.905}, "sites": [["Sr", "3a", 0, 0, 0], ["Os", "3b", 0, 0, 0.5], ["Cl", "18h", 0.116, 0.884, 0.6753]], "relaxed_in": "r²SCAN+rVV10", "starting_structure": "a calculated one, made by putting other elements into a structure from the Materials Project or the Crystallography Open Database and relaxing it with the learned potential PET-OMat"}, "values": {"is_altermagnet": false, "largest_spin_moment_within_a_sphere_μB": 1.15}, "ground_state": {"method": "r²SCAN+rVV10", "program": "dft", "energy_above_hull_meV_per_atom": 75, "magnetic_order": "antiferromagnetic"}, "notes_on_the_results": {"notes": ["It isn't an altermagnet, since a translation takes one spin's atoms to the other's, which makes the two spins' bands the same at every k-point. None of the orders that were searched is one.", "The remaining notes are on the crystal's structure and ground state.", "The crystal's relaxation moved far from the starting structure.", "The crystal's strongest bonds, judged by their lengths, formed chains before its relaxation, and now form a three-dimensional network.", "By the formula's charges, its Os has four 5d electrons, and in an octahedron spin–orbit coupling usually leaves such an ion with no moment (J = 0). So the real crystal may well have no moments on Os, and no order of them. In our tests K₂OsBr₆ and Ba₂YIrO₆ kept their moments even with the coupling, though both are really non-magnetic (Warzanowski et al., doi:10.1103/PhysRevB.108.125120, 2023; and Hammerath et al., arXiv:1707.06027, 2017)."]}}